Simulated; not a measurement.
{"series": "β-Hydride elimination from NiPr2 in Sn(NiPr2)Z3, in the gas", "what_changes": "the ligand Z, which stays", "about": "These values are gathered from the members' own records, and the series may have further members that aren't given here. A pair of members is compared in the methods that have both. The methods disagree on it if two put it in opposite orders, each by more than any stated margin, and it's otherwise too close to tell if one is within that margin. Signs are counted likewise. A percentage is null where the mean size is within the margin. Agreement between methods doesn't show that they're right.", "quantities": [{"quantity": "the reaction's enthalpy at 298 K, in kJ/mol", "methods_and_checks": ["Single points, in Gaussian bases, on PBE0-D3(BJ) structures, with shared vibrational and spin–orbit terms. CCSD(T) is in a triple-zeta basis, with MP2's correction to quadruple zeta. A member may never have been made. The check that follows covers only the members that are marked as within it. On 16 measured enthalpies of reductive elimination (of H2, CH4, SiH4 or a halogen, mostly from groups 13 and 14), ωB97M-V is off by a mean of 11 kJ/mol (3.7%), and passes the marks that were set beforehand."], "members": [{"member": "SnH3(NiPr2) (Z = H)", "ωB97M-V": 51.2, "PBE0-D3(BJ)": 54.2, "r²SCAN-D4": 45.2, "ωB97M(2)": 52.6, "CCSD(T)": 53.3}, {"member": "SnMe3(NiPr2) (Z = Me)", "ωB97M-V": 64.4, "PBE0-D3(BJ)": 66.0, "r²SCAN-D4": 57.7, "ωB97M(2)": 65.4, "CCSD(T)": 66.8}, {"member": "SnCl3(NiPr2) (Z = Cl)", "ωB97M-V": 78.1, "PBE0-D3(BJ)": 82.3, "r²SCAN-D4": 74.3, "ωB97M(2)": 82.2, "CCSD(T)": 82.2}, {"member": "Sn(NiPr2)4 (Z = NiPr2, diisopropylamido)", "ωB97M-V": 29.1, "PBE0-D3(BJ)": 26.9, "r²SCAN-D4": 18.7, "ωB97M(2)": 26.7}], "agreement": {"margin": 4.0, "all methods": {"on_each_member's_sign": {"agree": 4, "disagree": 0}, "on_each_pair's_order": {"agree": 6, "disagree": 0}}, "PBE0-D3(BJ) against ωB97M-V": {"on_each_member's_sign": {"agree": 4, "disagree": 0}, "on_each_pair's_order": {"agree": 6, "disagree": 0}, "mean_difference": 1.65, "mean_absolute_difference_as_percent_of_the_mean_size": 4.9, "mean_absolute_difference_in_changes_between_members_as_percent_of_their_mean_size": 12.9}, "r²SCAN-D4 against ωB97M-V": {"on_each_member's_sign": {"agree": 4, "disagree": 0}, "on_each_pair's_order": {"agree": 6, "disagree": 0}, "mean_difference": -6.73, "mean_absolute_difference_as_percent_of_the_mean_size": 12.1, "mean_absolute_difference_in_changes_between_members_as_percent_of_their_mean_size": 12.8}, "ωB97M(2) against ωB97M-V": {"on_each_member's_sign": {"agree": 4, "disagree": 0}, "on_each_pair's_order": {"agree": 6, "disagree": 0}, "mean_difference": 1.03, "mean_absolute_difference_as_percent_of_the_mean_size": 4.0, "mean_absolute_difference_in_changes_between_members_as_percent_of_their_mean_size": 12.4}, "CCSD(T) against ωB97M-V": {"on_each_member's_sign": {"agree": 3, "disagree": 0}, "on_each_pair's_order": {"agree": 3, "disagree": 0}, "mean_difference": 2.87, "mean_absolute_difference_as_percent_of_the_mean_size": 4.4, "mean_absolute_difference_in_changes_between_members_as_percent_of_their_mean_size": 7.4}}}, {"quantity": "the saddle point's enthalpy over the separate reactants at 298 K, in kJ/mol", "methods_and_checks": ["Single points, in Gaussian bases, on PBE0-D3(BJ) structures, with shared vibrational and spin–orbit terms. CCSD(T) is in a triple-zeta basis, with MP2's correction to quadruple zeta. A member may never have been made. The check that follows covers only the members that are marked as within it. A check on 9 measured activation energies (of β-hydride elimination from alkyls of B, Al and Ga, and of the decay of SiH4, Si2H6 and GeH4) missed its marks, as only 5 gave a saddle in PBE0. With ωB97M-V added for such saddles, 9 of the same cases give one, and ωB97M-V is off by a mean of 10 kJ/mol (6.3%), and most on Si2H6, whose saddle lies under its products. Its changes between like molecules are 83% off, and too few are clear for a verdict."], "members": [{"member": "SnH3(NiPr2) (Z = H)", "ωB97M-V": 238.9, "PBE0-D3(BJ)": 230.4, "r²SCAN-D4": 216.4, "ωB97M(2)": 243.1, "CCSD(T)": 242.5}, {"member": "SnMe3(NiPr2) (Z = Me)", "ωB97M-V": 234.6, "PBE0-D3(BJ)": 226.0, "r²SCAN-D4": 209.8, "ωB97M(2)": 236.5, "CCSD(T)": 235.7}, {"member": "SnCl3(NiPr2) (Z = Cl)", "ωB97M-V": 206.7, "PBE0-D3(BJ)": 198.3, "r²SCAN-D4": 184.8, "ωB97M(2)": 210.2, "CCSD(T)": 211.8}, {"member": "Sn(NiPr2)4 (Z = NiPr2, diisopropylamido)", "ωB97M-V": 246.5, "PBE0-D3(BJ)": 235.3, "r²SCAN-D4": 217.2, "ωB97M(2)": 244.8}], "agreement": {"margin": 4.0, "all methods": {"on_each_member's_sign": {"agree": 4, "disagree": 0}, "on_each_pair's_order": {"agree": 5, "disagree": 0, "too_close_to_tell": 1}}, "PBE0-D3(BJ) against ωB97M-V": {"on_each_member's_sign": {"agree": 4, "disagree": 0}, "on_each_pair's_order": {"agree": 6, "disagree": 0}, "mean_difference": -9.17, "mean_absolute_difference_as_percent_of_the_mean_size": 4.0, "mean_absolute_difference_in_changes_between_members_as_percent_of_their_mean_size": 6.9}, "r²SCAN-D4 against ωB97M-V": {"on_each_member's_sign": {"agree": 4, "disagree": 0}, "on_each_pair's_order": {"agree": 5, "disagree": 0, "too_close_to_tell": 1}, "mean_difference": -24.6, "mean_absolute_difference_as_percent_of_the_mean_size": 10.6, "mean_absolute_difference_in_changes_between_members_as_percent_of_their_mean_size": 19.8}, "ωB97M(2) against ωB97M-V": {"on_each_member's_sign": {"agree": 4, "disagree": 0}, "on_each_pair's_order": {"agree": 5, "disagree": 0, "too_close_to_tell": 1}, "mean_difference": 1.98, "mean_absolute_difference_as_percent_of_the_mean_size": 1.2, "mean_absolute_difference_in_changes_between_members_as_percent_of_their_mean_size": 15.6}, "CCSD(T) against ωB97M-V": {"on_each_member's_sign": {"agree": 3, "disagree": 0}, "on_each_pair's_order": {"agree": 3, "disagree": 0}, "mean_difference": 3.27, "mean_absolute_difference_as_percent_of_the_mean_size": 1.4, "mean_absolute_difference_in_changes_between_members_as_percent_of_their_mean_size": 12.4}}}]}